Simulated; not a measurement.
{"formula": "LiCaYBr6", "space_group": "P-31c", "property": "point defect", "of": {"defect": "La on Ca's site"}, "method": {"name": "r²SCAN+rVV10 supercell at one k-point, searched from several starting structures in PBEsol, corrected for its size, and set against HSE06's band edges", "program": "VASP 6.6.1, with our DFT code for the band edges and the permittivity, and pydefect 0.10.1 for the correction"}, "notes": ["Charges from +1 to −3 were calculated, in a supercell of 54 atoms whose images lie 12.0 Å apart. There, at one mean-value k-point, away from Γ, VASP relaxed 19 defect structures with PBEsol, and then, with r²SCAN+rVV10, the best at each charge that the defect held. A relaxation stops, often at its first step in the second functional, once it is predicted to gain under 4 meV more in the first or 8 meV in the second, and that gain is counted. One that runs out of steps may have up to 50 meV left. The size correction (after Kumagai and Oba) uses a static permittivity of 8.3 to 8.7 by axis.", "Where La has a partly filled d or f shell, its levels are less sure, since r²SCAN misplaces such a shell.", "The remaining notes are on the crystal's structure and ground state.", "The gap of a halide in r²SCAN+rVV10 is typically 25 to 35% too narrow, by our tests."], "caution": "Some of these results are doubtful; see the notes after them.", "structure": {"cell": {"a": 6.932, "c": 12.756}, "sites": [["Li", "2c", "1/3", "2/3", 0.25], ["Ca", "2b", 0, 0, 0], ["Y", "2d", "2/3", "1/3", 0.25], ["Br", "12i", 0.0074, 0.3499, 0.127]], "relaxed_in": "r²SCAN+rVV10", "starting_structure": "a calculated one from the Alexandria database"}, "values": {"host_band_gap_eV": 5.22, "stable_charges": [1, 0], "further_charges_may_be_stable": true, "transition_levels": [{"charges": "+1/0", "above_valence_band_eV": null, "below_conduction_band_eV": null}], "formation_energy_with_fermi_level_at_valence_band_top_eV": {"+1": -3.26, "0": null, "-1": 6.16}, "formation_energy_with_fermi_level_in_mid_gap_eV": -0.65, "growth_for_these_energies": {"favours_the_defect": "most", "chemical_potentials_from_elements_at_0_K_eV": {"La": -1.2, "Ca": -1.56}, "in_equilibrium_with": ["the phases into which the crystal would decompose, in its place", "solid CaBr₂ from Alexandria", "solid YBr₃ (structure by analogy)", "solid LaBr₃ from the Materials Project", "solid Y₂Br₅ (structure by analogy)"]}, "unpaired_electrons": {"+1": 0, "0": 1}}, "ground_state": {"method": "r²SCAN+rVV10", "program": "our DFT code", "energy_above_hull_meV_per_atom": 9, "magnetic_order": "none"}, "notes_on_the_results": {"notes": ["Aligned by the mean electrostatic potential, HSE06's valence-band top lies 0.45 eV below r²SCAN+rVV10's, and its conduction-band bottom 0.31 eV above r²SCAN+rVV10's, whose gap is 4.46 eV with the supercell's settings. Unless it is said below, a deep level stays put while those edges move, so its depth changes by that edge's shift.", "It isn't known whether the defect can turn negative.", "At a charge of +1, it has 6 Br at 2.93 Å, where Ca had 6 Br at 2.90 Å. At a charge of 0 the defect has the localised electron. 100% of its orbital is on one La. The La's 6 bonds to Br, of 2.93 Å, lengthen by between 0.15 and 0.19 Å.", "These energies put the crystal 9 meV per atom above its competing phases of other formulas, which is within the functional's error, so it is taken as level with them, which narrows the chemical potentials' range or fixes them.", "The following capture's numbers are only for information, and aren't settled, since the energy of one of its two charges isn't. At a charge of 0 the defect can capture a hole from the valence-band top, which frees 3.27 eV. The atoms then move, by 4.5 amu^½ Å in mass-weighted distance, and give 0.90 eV to phonons, so the emission peaks at 2.38 eV. Of that relaxation, 0.31 eV is the correction for the cell's size, mostly for the ions' polarisation beyond it. The motion and its forces are only those within the cell. By the forces that set off that motion, the phonons' mean energy is 22 meV, and so the Huang–Rhys factor is 40. That makes the band 0.33 eV wide at half its height in the cold, and 0.52 eV at 300 K. The two states' parabolas cross 1.6 eV up, which is the classical barrier to capture without light. Any error in HSE06's gap passes into these energies.", "At a charge of 0 the electron settles on La, whose empty 4f levels r²SCAN puts too low, so that charge's energy and levels aren't settled.", "These numbers aren't settled, and are only for information. With the Fermi level at the valence-band top, the formation energy came out at 0.01 eV at a charge of 0. A localised carrier's energy is from an orbital of the distorted cell without it, and moves with its band edge from r²SCAN to HSE06. Counted from the valence-band top, the runs put the level (+1/0) at 3.27 eV.", "With the Fermi level at the valence-band top, the formation energy is 17.30 eV at a charge of −3. By these runs that charge is never stable, and in a larger cell the defect may not keep it.", "Br₂ is taken as no richer than at 1000 K and 1 bar, and all else is at 0 K. With the Fermi level less than 3.26 eV above the valence-band top its energy is below zero, so it would form until it had pushed the Fermi level back.", "Only the nearest neighbours are listed, so longer bonds may be left out. HSE06 often makes so wide a gap too narrow, by a few tenths of an eV or, in the widest, by over 2 eV, so levels may lie further from one edge or both than is given, and one just inside the true gap may be missed. The edges' error also passes into the formation energies of charged states, and of those with a shallow or localised carrier."], "on_the_method": {"known_error": "Twenty donors' levels were 0.15 eV from measured ones on average, but the seven deeper than 0.1 eV were 0.4 off and the worst 1.4; formation energies were 0.5 eV off for Schottky and Frenkel pairs, nearly all in halides, and a like calculation of neutral oxygen vacancies was 0.8 eV off."}}, "run_times": {"this_property": ["Our DFT code, r²SCAN single point, 2 runs (18 atoms): 13 s (32 k-points) and 17 s (75 k-points) on 4 vCPUs (Intel Xeon).", "Our DFT code, r²SCAN single point with band energies (18 atoms, 32 k-points, bands at 25 k-points): 7 s on 16 vCPUs (Intel Xeon).", "Our DFT code, r²SCAN single point with band energies, 2 runs (18 atoms): 18 s (48 k-points, bands at 4 k-points) and 19 s (32 k-points, bands at 9 k-points) on 4 vCPUs (Intel Xeon).", "Our DFT code, HSE06 single point (18 atoms, 12 k-points): 29 s on 16 vCPUs (Intel Xeon).", "Our DFT code, r²SCAN DFPT Γ-point phonons, permittivity and Born charges with their ground state (18 atoms, 32 k-points, further k-points of its own for the field's response): 39 s on 16 vCPUs (Intel Xeon).", "pydefect, finite-size charge corrections, 27 runs: 2 to 4 s each on 4 vCPUs, summing to 64 s.", "Its runs, timed or not, include those on the perfect crystal, and any on an element, but not those behind its hull of competing phases."]}}